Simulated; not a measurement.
{"formula": "La3Pd7Ge4", "space_group": "C2/m", "property": "electric field gradients and quadrupole couplings", "method": {"name": "r²SCAN", "program": "our DFT code", "known_error": "In our tests on 74 crystals, 83 quadrupole couplings of various elements lay typically 10% from the measured ones, and within 25% four times in five, though small ones can be far off."}, "notes": ["The gradients are for atoms at rest. Vzz is the tensor's principal value of largest size. A coupling is the size of eQVzz/h, for the isotope's tabulated quadrupole moment Q (Stone, IAEA, INDC(NDS)-0833, 2021). A site's number counts its element's sites in the structure's order."], "caution": "Some of these results are doubtful; see the notes after them.", "structure": {"cell": {"a": 16.246, "b": 4.197, "c": 9.779, "beta": 126.22}, "sites": [["La", "2a", 0, 0, 0], ["La", "4i", 0.3268, 0, 0.3314], ["Pd", "2c", 0, 0, 0.5], ["Pd", "4i", 0.1702, 0, 0.4226], ["Pd", "4i", 0.3053, 0, 0.9662], ["Pd", "4i", 0.4925, 0, 0.727], ["Ge", "4i", 0.11, 0, 0.8277], ["Ge", "4i", 0.3348, 0, 0.7261]], "relaxed_in": "r²SCAN", "starting_structure": "a calculated one from the Alexandria database"}, "values": {"sites": {"La1": {"Vzz_1e21_V_per_m2": -11.5, "asymmetry": 0.17, "Vzz_axis": "at 44° to its shortest bond (to Ge)", "isotope": "139La", "quadrupole_coupling_size_MHz": 57.2, "highest_NQR_line_MHz": 12.2}, "La2": {"Vzz_1e21_V_per_m2": 8.0, "asymmetry": 0.13, "Vzz_axis": "at 51° to its shortest bond (to Pd)", "isotope": "139La", "quadrupole_coupling_size_MHz": 39.9, "highest_NQR_line_MHz": 8.53}, "Pd1": {"Vzz_1e21_V_per_m2": -12.5, "asymmetry": 0.06, "isotope": "105Pd", "quadrupole_coupling_size_MHz": 200, "highest_NQR_line_MHz": 59.9}, "Pd2": {"Vzz_1e21_V_per_m2": 4.39, "asymmetry": 0.47, "isotope": "105Pd", "quadrupole_coupling_size_MHz": 70.1, "highest_NQR_line_MHz": 20.2}, "Pd3": {"Vzz_1e21_V_per_m2": 3.57, "asymmetry": 0.93, "isotope": "105Pd", "quadrupole_coupling_size_MHz": 57.0, "highest_NQR_line_MHz": 15.2}, "Pd4": {"Vzz_1e21_V_per_m2": -4.84, "asymmetry": 0.36, "isotope": "105Pd", "quadrupole_coupling_size_MHz": 77.2, "highest_NQR_line_MHz": 22.6}, "Ge1": {"Vzz_1e21_V_per_m2": -4.26, "asymmetry": 0.47, "isotope": "73Ge", "quadrupole_coupling_size_MHz": 20.2, "highest_NQR_line_MHz": 3.31}, "Ge2": {"Vzz_1e21_V_per_m2": 2.52, "asymmetry": 0.38, "isotope": "73Ge", "quadrupole_coupling_size_MHz": 12.0, "highest_NQR_line_MHz": 1.97}}}, "ground_state": {"method": "r²SCAN", "program": "our DFT code", "energy_above_hull_meV_per_atom": 34, "magnetic_order": "none"}, "notes_on_the_results": {"notes": ["The gradient at Pd1, Pd2, Pd3 and Pd4 is what is left of large parts that cancel. In our repeats of gradients over 0.3 × 10²¹ V/m² that passed our other checks, our DFT code's and VASP's sizes differed by over a quarter at 3 of 36 sites of Pd and 12 of 55 of Pt.", "At Pd1, Pd2, Pd3, Pd4, Ge1 and Ge2, a coarser mesh of k-points may change the gradient by up to a quarter, or by 0.04 × 10²¹ V/m² where it is small.", "Where the asymmetry is near 1, Vzz's sign and axis say little."]}, "run_times": {"this_property": ["Our DFT code, r²SCAN single point with electric field gradients, 2 runs (14 atoms): 22 s (375 k-points) and 36 s (675 k-points) on 16 vCPUs (AMD EPYC)."]}}